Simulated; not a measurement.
{"conductor": "Ru2Si (space group Pnma)", "space_group": "Pnma (62)", "shape": "a free-standing (001) film with both faces ending in Si that, as cut, lies 0.24 Å above the next layer, of Ru", "atoms_in_the_bare_cut's_repeat": "Ru10Si6", "nominal_thickness_nm_at_r²SCAN's_lattice": 0.99, "series": ["The (001) films of Ru2Si (space group Pnma) with both faces ending in Si that, as cut, lies 0.24 Å above the next layer, of Ru", "Conductors' bare films of about 1.15 nm in thickness"], "about": "The ballistic conductance counts the channels that are open along the current, with the atoms at rest. It's the most that this perfect periodic structure could pass, with ideal contacts, and isn't a resistivity: a real line conducts far less once it's longer than a mean free path, and roughness can scatter its surface's states most.", "method": "Plane-wave PAW DFT in VASP, in r²SCAN, PBEsol, RPBE and PBEsol+SOC, at 450 eV, with the datasets Si and Ru_pv, about 15 Å of vacuum and no dipole correction. The structure is r²SCAN's, and in PBEsol and RPBE it's scaled evenly to that method's own bulk volume, without being relaxed again. PBEsol+SOC adds spin–orbit coupling to PBEsol's converged potential, without further self-consistency. The self-consistent run, which gives the work function, has a Gaussian smearing of 0.06 eV, and k-points that span 60 Å or more. In its fixed potential we took the bands and their slopes at 108 k-points in r²SCAN. Our own script then continued each level linearly across its cell of that mesh, found the chemical potential at 300 K, and averaged the number of open channels over the electrons' energies. The bulk's values are calculated likewise, along the same direction. The nominal thickness is that of a layer that holds the conductor's atoms at the bulk's mean volume for an atom. The excess energy is at 0 K, over as much of the bulk crystal as its atoms make, with the rest as diamond Si. That is a lower bound, as the conductor may form a richer compound before it can stand beside that element. 1 fΩ m² is 10⁻¹⁵ Ω m², and one quantum is 77.5 µS.", "structure_found_by": "It's a flat cut through the crystal. It keeps r²SCAN's bulk lattice along its plane, in the shortest repeat. PBEsol relaxed all its atoms, both as cut and from a shaken start with no symmetry. The shaken one ended no lower, to within 6 meV, so r²SCAN then relaxed the other. Longer repeats and other packings weren't searched, so it needn't be the lowest form, and a real film might reconstruct or break up. r²SCAN's relaxation has 0.1 eV of smearing, and k-points that span 40 Å or more. With those it also tried a start with parallel moments and one with mixed signs. No moment of 0.1 μB stayed that lowers the cell by 3 meV, so the final runs start with no spin.", "tests": "Our sums gave free electrons' exact conductance within 1% in one, two and three dimensions, but they can miscount at a node or a small gap, usually upwards, unless the mesh there is very fine. Several metals' bulk conductances are within about 1% of those that a second code, our DFT code, gave by another method, and CoSi's and CuAl2's within 3%. A finer mesh moved most tested bulks' by at most about 1%. In seven films, of Cu, Ru, Mo, NiAl, MoP, CoSi and NbAs, a cutoff of 600 eV, 5 Å more vacuum, denser k-points or a finer mesh for the bands moved r²SCAN's conductance by at most 1.1%, its excess energy by 0.4% and its work function by 0.03 eV (0.7%). ", "lab_check": "The conductance hasn't been checked against measurements. The work functions missed our check, on 24 clean faces of ten elements, in films of 1.5 nm or more, against Derry, Kern and Worth's recommended values (as arXiv:1902.07811 quotes them). On average r²SCAN's were 0.28 eV (5.9%) off, PBEsol's 0.20 eV (4.2%) and RPBE's 0.41 eV (8.7%), mostly too low, where our mark was 5%. Their changes between faces were 38 to 43% off, against a mark of 35%, though about 89% had the right sign.", "results": {"r²SCAN": {"ballistic_conductance_along": {"[010]": {"in_quanta_of_2e2_over_h_per_nm_of_width": 8.75, "per_area_of_the_cross_section_per_fOhm_m2": 0.687, "the_bulk's_per_fOhm_m2": 0.754, "over_the_bulk's": 0.912, "quanta_with_the_chemical_potential_shifted_by_eV": {"-0.2": 9.97, "-0.1": 9.92, "+0.1": 8.21, "+0.2": 8.91}, "conductivity_over_the_bulk's_if_all_states_had_one_lifetime": 0.845}, "[100]": {"in_quanta_of_2e2_over_h_per_nm_of_width": 5.11, "per_area_of_the_cross_section_per_fOhm_m2": 0.401, "the_bulk's_per_fOhm_m2": 0.501, "over_the_bulk's": 0.801, "quanta_with_the_chemical_potential_shifted_by_eV": {"-0.2": 5.01, "-0.1": 5.08, "+0.1": 5.15, "+0.2": 5.28}, "conductivity_over_the_bulk's_if_all_states_had_one_lifetime": 0.698}}, "density_of_states_at_the_chemical_potential_per_eV_and_atom_of_the_conductor": 0.711, "the_bulk's_density_of_states": 0.721, "work_function_eV": 4.53, "excess_energy_eV_per_atom": 0.314, "excess_energy_per_nominal_surface_J_m2": 1.91}, "PBEsol": {"lengths_scaled_by": 0.9958, "ballistic_conductance_along": {"[010]": {"in_quanta_of_2e2_over_h_per_nm_of_width": 9.13, "per_area_of_the_cross_section_per_fOhm_m2": 0.72, "the_bulk's_per_fOhm_m2": 0.751, "over_the_bulk's": 0.959, "quanta_with_the_chemical_potential_shifted_by_eV": {"-0.2": 9.82, "-0.1": 10.1, "+0.1": 8.67, "+0.2": 9.43}, "conductivity_over_the_bulk's_if_all_states_had_one_lifetime": 0.845}, "[100]": {"in_quanta_of_2e2_over_h_per_nm_of_width": 5.61, "per_area_of_the_cross_section_per_fOhm_m2": 0.442, "the_bulk's_per_fOhm_m2": 0.515, "over_the_bulk's": 0.858, "quanta_with_the_chemical_potential_shifted_by_eV": {"-0.2": 5.05, "-0.1": 5.39, "+0.1": 5.45, "+0.2": 5.5}, "conductivity_over_the_bulk's_if_all_states_had_one_lifetime": 0.676}}, "density_of_states_at_the_chemical_potential_per_eV_and_atom_of_the_conductor": 0.8, "the_bulk's_density_of_states": 0.737, "work_function_eV": 4.58, "excess_energy_eV_per_atom": 0.337, "excess_energy_per_nominal_surface_J_m2": 2.06}, "RPBE": {"lengths_scaled_by": 1.0103, "ballistic_conductance_along": {"[010]": {"in_quanta_of_2e2_over_h_per_nm_of_width": 8.81, "per_area_of_the_cross_section_per_fOhm_m2": 0.685, "the_bulk's_per_fOhm_m2": 0.739, "over_the_bulk's": 0.928, "quanta_with_the_chemical_potential_shifted_by_eV": {"-0.2": 9.56, "-0.1": 9.92, "+0.1": 8.37, "+0.2": 9.32}, "conductivity_over_the_bulk's_if_all_states_had_one_lifetime": 0.839}, "[100]": {"in_quanta_of_2e2_over_h_per_nm_of_width": 5.31, "per_area_of_the_cross_section_per_fOhm_m2": 0.413, "the_bulk's_per_fOhm_m2": 0.5, "over_the_bulk's": 0.825, "quanta_with_the_chemical_potential_shifted_by_eV": {"-0.2": 4.92, "-0.1": 5.2, "+0.1": 5.22, "+0.2": 5.32}, "conductivity_over_the_bulk's_if_all_states_had_one_lifetime": 0.673}}, "density_of_states_at_the_chemical_potential_per_eV_and_atom_of_the_conductor": 0.841, "the_bulk's_density_of_states": 0.802, "work_function_eV": 4.39, "excess_energy_eV_per_atom": 0.269, "excess_energy_per_nominal_surface_J_m2": 1.6}, "PBEsol+SOC": {"lengths_scaled_by": 0.9958, "ballistic_conductance_along": {"[010]": {"in_quanta_of_2e2_over_h_per_nm_of_width": 8.94, "per_area_of_the_cross_section_per_fOhm_m2": 0.705, "the_bulk's_per_fOhm_m2": 0.728, "over_the_bulk's": 0.968, "quanta_with_the_chemical_potential_shifted_by_eV": {"-0.2": 9.55, "-0.1": 9.91, "+0.1": 8.43, "+0.2": 9.41}, "conductivity_over_the_bulk's_if_all_states_had_one_lifetime": 0.824}, "[100]": {"in_quanta_of_2e2_over_h_per_nm_of_width": 4.9, "per_area_of_the_cross_section_per_fOhm_m2": 0.387, "the_bulk's_per_fOhm_m2": 0.491, "over_the_bulk's": 0.788, "quanta_with_the_chemical_potential_shifted_by_eV": {"-0.2": 4.59, "-0.1": 4.94, "+0.1": 5.03, "+0.2": 5.1}, "conductivity_over_the_bulk's_if_all_states_had_one_lifetime": 0.573}}, "density_of_states_at_the_chemical_potential_per_eV_and_atom_of_the_conductor": 0.797, "the_bulk's_density_of_states": 0.729}}, "agreement_on_the_conductance_per_area": {"[010]": {"range_across_methods_as_percent_of_their_mean": 5, "it_is": "below the bulk's in every method"}, "[100]": {"range_across_methods_as_percent_of_their_mean": 14, "it_is": "below the bulk's in every method"}}, "inside_the_film": {"about": "In r²SCAN. The shares of the conductance along [010] weigh each state by its projections on the atoms' spheres, which favour d orbitals.", "layers": 16, "spacings_of_the_top_layers_in_the_bulk_and_here_A": [[0.239, 0.106], [0.967, 0.846], [0.239, 0.355]], "percent_of_the_conductance_by_layer_from_the_top": [["Si", 0.8], ["Ru", 10.3], ["Ru", 10.5], ["Si", 0.7], ["Ru", 7.3], ["Ru", 10.0], ["Si", 0.5], ["Ru", 9.9], ["Ru", 9.9], ["Si", 0.5], ["Ru", 10.0], ["Ru", 7.3], ["Si", 0.7], ["Ru", 10.5], ["Ru", 10.3], ["Si", 0.8]]}, "structure_in_r²SCAN": {"repeat_A": [[4.0088, 0.0, 0.0], [0.0, 5.2693, 0.0]], "currents'_directions": {"[010]": [1.0, 0.0, 0.0], "[100]": [0.0, -1.0, 0.0]}, "atoms_A": [["Si", 5.011, 0.934, 7.631], ["Ru", 5.011, 3.611, 7.737], ["Ru", 3.007, 1.754, 8.583], ["Si", 3.007, -1.09, 8.938], ["Ru", 5.011, 0.093, 9.836], ["Ru", 5.011, 2.76, 10.337], ["Si", 3.007, 1.543, 11.04], ["Ru", 3.007, -0.92, 11.413], ["Ru", 5.011, 0.92, 12.387], ["Si", 5.011, 3.726, 12.76], ["Ru", 3.007, 2.509, 13.463], ["Ru", 3.007, -0.093, 13.964], ["Si", 5.011, 1.09, 14.862], ["Ru", 5.011, 3.515, 15.217], ["Ru", 3.007, 1.659, 16.063], ["Si", 3.007, -0.934, 16.169]]}, "run_times": ["r²SCAN relaxation of a bulk crystal, in VASP, 4 runs (2 to 12 atoms): 14 to 677 s each on 16 vCPUs (AMD EPYC, Intel Xeon).", "r²SCAN bands of a bulk crystal, in VASP (12 atoms): 1,125 s on 32 vCPUs (AMD EPYC).", "PBEsol relaxation of a bulk crystal, in VASP, which ended unfinished (12 atoms): 530 s on 16 vCPUs (Intel Xeon).", "PBEsol relaxation of a bulk crystal, in VASP, 3 runs (2 to 12 atoms): 5 to 168 s each on 16 vCPUs (AMD EPYC, Intel Xeon).", "PBEsol bands of a bulk crystal, in VASP (12 atoms): 835 s on 32 vCPUs (AMD EPYC).", "RPBE relaxation of a bulk crystal, in VASP, 4 runs (2 to 12 atoms): 10 to 547 s each on 16 vCPUs (AMD EPYC, Intel Xeon).", "RPBE bands of a bulk crystal, in VASP (12 atoms): 898 s on 32 vCPUs (Intel Xeon).", "PBEsol bands with spin–orbit coupling of a bulk crystal, in VASP (12 atoms): 3,852 s on 32 vCPUs (AMD EPYC).", "PBEsol relaxation of a film, in VASP, 2 runs (16 atoms): 426 to 1,054 s each on 16 vCPUs (AMD EPYC, Intel Xeon).", "r²SCAN relaxation of a film, in VASP (16 atoms): 1,384 s on 16 vCPUs (Intel Xeon).", "r²SCAN single point of a film, in VASP, 2 runs (16 atoms): 849 to 1,146 s each on 16 vCPUs (AMD EPYC).", "r²SCAN bands of a film, in VASP (16 atoms): 2,499 s on 16 vCPUs (AMD EPYC).", "r²SCAN single point of a bulk crystal, in VASP, 2 runs (2 to 12 atoms): 27 to 539 s each on 16 vCPUs (AMD EPYC, Intel Xeon).", "PBEsol bands of a film, in VASP (16 atoms): 950 s on 16 vCPUs (AMD EPYC).", "PBEsol single point of a bulk crystal, in VASP, 2 runs (2 to 12 atoms): 9 to 539 s each on 16 vCPUs (AMD EPYC, Intel Xeon).", "RPBE bands of a film, in VASP (16 atoms): 1,118 s on 16 vCPUs (Intel Xeon).", "RPBE single point of a bulk crystal, in VASP, 2 runs (2 to 12 atoms): 9 to 543 s each on 16 vCPUs (AMD EPYC, Intel Xeon).", "PBEsol bands with spin–orbit coupling of a film, in VASP (16 atoms): 4,470 s on 16 vCPUs (Intel Xeon)."]}